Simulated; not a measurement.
{"formula": "SrAgSbS3", "space_group": "P2_1/m", "property": "orbital make-up of the electronic states", "method": {"name": "r²SCAN, with Löwdin's projections of the states", "program": "our DFT code", "known_error": "In our tests on 61 crystals, our DFT code and VASP agreed within 0.05 eV on a centre and 1 point on a share nine times in ten, but another choice of orbitals often changes a share by 10 to 60% of itself, and typically moves a centre by 0.1 eV, or by 0.3 for an early metal's d and 0.7 for a metal's p."}, "notes": ["Our DFT code projects the states on free atoms' orbitals, made orthogonal by Löwdin's method, and our own script averages over energy, so counts and shares are approximate.", "A shell's centre is the mean energy of the middle 80% of its filled states, over all its element's atoms, and its marks are the means around their 10% and 90% points. Its count includes its share of the bonds, so a formally empty shell has one too.", "Energies are from the valence-band top, and states are counted down to −12 eV, or −17 for Sb 5s, Sb 5p and S 3p. A shell may have gaps between its marks, so its centre is a mean and needn't be a level. Weight in a distant band can pull a mark far out, and the centre too.", "The shares of the highest filled and the lowest empty state are means over any states that are degenerate with them. Those within 0.3 eV can differ, since a flatter band nearby can outweigh that state.", "The rest of the states lies in shells that aren't named, such as most elements' outer s, or in no orbital, as between the atoms. Most metals' empty p shells aren't projected on, so their neighbours' counts and shares take in part of that weight.", "The empty d shell of Sr is projected on for the shares, and not for the counts.", "The d shell of Sr is wide enough to take in part of the neighbours' states, so its weight in the filled states can be too high.", "These states are calculated without spin–orbit coupling, which would split Sb 5p.", "The remaining notes are on the crystal's structure and ground state.", "r²SCAN puts Cu's and Ag's filled d levels too high, so such a compound's gap is typically 0.6 to 1.1 eV too narrow, and can close."], "values": {"filled_shells": {"Ag 4d": {"electrons_per_atom": 9.8, "centre_eV": -3.66, "lower_mark_eV": -4.7, "upper_mark_eV": -1.6}, "Sb 5s": {"electrons_per_atom": 1.9, "centre_eV": -8.33, "lower_mark_eV": -13.2, "upper_mark_eV": -1.0}, "Sb 5p": {"electrons_per_atom": 2.3, "centre_eV": null, "lower_mark_eV": null, "upper_mark_eV": -2.7}, "S 3p": {"electrons_per_atom": 4.9, "centre_eV": -2.71, "lower_mark_eV": -5.1, "upper_mark_eV": -0.7}}, "shares_within_0.3_eV_of_the_valence_band_top_percent": {"S 3p": 71, "Ag 4d": 22, "Sr 4d": 5, "Sb 5s": 1, "the rest": 2}, "shares_within_0.3_eV_of_the_conduction_band_bottom_percent": {"Sb 5p": 61, "S 3p": 16, "Sr 4d": 3, "Ag 4d": 1, "the rest": 19}, "shares_of_the_highest_filled_state_percent": {"S 3p": 71, "Ag 4d": 22, "Sr 4d": 5, "the rest": 1}, "shares_of_the_lowest_empty_state_percent": {"Sb 5p": 63, "S 3p": 11, "Sr 4d": 2, "Ag 4d": 1, "the rest": 23}}, "structure": {"cell": {"a": 8.255, "b": 4.039, "c": 8.995, "beta": 104.04}, "sites": [["Ag", "2e", 0.0967, 0.25, 0.0898], ["Sr", "2e", 0.2009, 0.25, 0.7484], ["Sb", "2e", 0.6777, 0.25, 0.6469], ["S", "2e", 0.1076, 0.25, 0.384], ["S", "2e", 0.5664, 0.25, 0.3549], ["S", "2e", 0.7541, 0.25, 1.0007]], "relaxed_in": "r²SCAN", "starting_structure": "a calculated one from the Alexandria database"}, "ground_state": {"method": "r²SCAN", "program": "our DFT code", "energy_above_hull_meV_per_atom": 99, "magnetic_order": "none"}, "notes_on_the_results": {"notes": ["Part of Sb 5p lies far down, among the s bands, which pull its lower mark down to −12.4 eV, and can pull its centre too, which comes out at −5.07 eV, so neither is given as a value."]}, "run_times": {"this_property": ["Our DFT code, r²SCAN single point with density of states, 2 runs (12 atoms, 54 k-points, 686-point k-mesh for the density of states): 26 s each on 16 vCPUs (AMD EPYC).", "Of these, the runs added for the analysis of the shells (methods run: r²SCAN) used 6.9 vCPU-minutes.", "Of these, the runs added for the analysis of the band edges (methods run: r²SCAN) used 6.9 vCPU-minutes.", "A calculation may also rest on runs that weren't added for it."]}}